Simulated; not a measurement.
{"formula": "Sr3Y(BO3)3", "space_group": "R-3", "property": "Seebeck coefficient against doping and temperature", "of": {"carriers": "holes"}, "method": {"name": "Boltzmann equation at a constant relaxation time, on r²SCAN's bands with spin–orbit coupling", "program": "The DFT code and BoltzTraP2 26.3.1", "known_error": "In our only tests with gaps over 1 eV in r²SCAN, on three oxides and TiCoSb, whose gaps reach 2.2 eV, it fell short of all 14 measured coefficients, typically by a third."}, "notes": ["BoltzTraP2 interpolated the bands from 87 k-points that symmetry leaves distinct, and misses further points near the edges by about 2 meV.", "Each mass is that of one parabolic band with as many holes and the same conductivity or Seebeck coefficient.", "The values without an axis are for grains of all orientations side by side.", "While one sign of carrier conducts, the coefficient depends on how the relaxation time changes with energy, and not on its length. The second set of values has scattering in proportion to the density of states, which in doped crystals missed measurements by more, nearly always falling short, and sometimes had the wrong sign.", "Doping only moves the Fermi level in the static crystal's bands, which is crude at 10²¹ per cm³. Phonon drag and polarons are left out, and whether the crystal can be so doped or so heated isn't calculated.", "The remaining notes are on the crystal's structure and ground state.", "The gap in r²SCAN is typically 20 to 30% too narrow, by our tests."], "caution": "Some of these results are doubtful; see the notes after them.", "values": {"net_doping_per_cm3": [1e+18, 1e+19, 1e+20, 1e+21], "seebeck_coefficient_microvolt_per_K": {"300 K": [783, 584, 386, 183], "600 K": [817, 619, 420, 219], "900 K": [842, 644, 445, 245]}, "seebeck_coefficient_with_scattering_by_density_of_states_microvolt_per_K": {"300 K": [787, 588, 390, 189], "600 K": [816, 618, 419, 217], "900 K": [841, 643, 444, 244]}, "seebeck_coefficient_by_axis_microvolt_per_K": {"a": {"300 K": [789, 591, 392, 191], "600 K": [822, 623, 424, 223], "900 K": [844, 646, 447, 247]}, "c": {"300 K": [774, 576, 377, 174], "600 K": [811, 613, 414, 213], "900 K": [839, 641, 442, 243]}}, "conductivity_over_relaxation_time_1e18_per_ohm_m_s": {"300 K": [0.0028, 0.028, 0.28, 2.6], "600 K": [0.0019, 0.019, 0.18, 1.7], "900 K": [0.0013, 0.013, 0.13, 1.2]}, "conductivity_over_relaxation_time_by_axis_1e18_per_ohm_m_s": {"a": {"300 K": [0.0024, 0.024, 0.24, 2.2], "600 K": [0.0016, 0.016, 0.16, 1.5], "900 K": [0.0012, 0.012, 0.12, 1.1]}, "c": {"300 K": [0.0038, 0.038, 0.38, 3.5], "600 K": [0.0023, 0.023, 0.23, 2.1], "900 K": [0.0016, 0.016, 0.16, 1.5]}}, "fermi_level_below_the_valence_band_top_eV": {"300 K": [-0.19, -0.13, -0.07, -0.01], "600 K": [-0.42, -0.3, -0.18, -0.06], "900 K": [-0.67, -0.49, -0.31, -0.13]}, "conductivity_mass_in_electron_masses": {"300 K": [9.9, 9.9, 10, 11], "600 K": [15, 15, 15, 16], "900 K": [21, 21, 22, 23]}, "seebeck_mass_in_electron_masses": {"300 K": [9.4, 9.4, 9.3, 8.3], "600 K": [6.1, 6.1, 6.1, 5.7], "900 K": [5.0, 5.0, 4.9, 4.7]}, "highest_power_factor_over_relaxation_time_1e10_W_per_m_K2_s": {"300 K": 8.9, "600 K": 8.3, "900 K": 7.4}, "doping_at_that_power_factor_per_cm3": {"300 K": 9e+20, "600 K": 1e+21, "900 K": 1e+21}, "seebeck_coefficient_at_that_power_factor_microvolt_per_K": {"300 K": 194, "600 K": 219, "900 K": 245}, "gap_of_these_bands_eV": 5.35}, "structure": {"cell": {"a": 12.372, "c": 9.382}, "sites": [["Sr", "18f", 0.0418, 0.4647, 0.3132], ["Y", "3a", 0, 0, 0], ["Y", "3b", 0, 0, 0.5], ["B", "18f", 0.0561, 0.2013, 0.2378], ["O", "18f", 0.0068, 0.7408, 0.8072], ["O", "18f", 0.0465, 0.8797, 0.1443], ["O", "18f", 0.0584, 0.1763, 0.3816]], "relaxed_in": "r²SCAN", "starting_structure": "a calculated one from the Materials Project"}, "ground_state": {"method": "r²SCAN", "program": "dft", "energy_above_hull_meV_per_atom": 7, "magnetic_order": "none"}, "notes_on_the_results": {"notes": ["The holes are so heavy that they may hop rather than move in bands, which the calculation assumes.", "The bands have a gap of 5.35 eV, against a gap of 5.35 eV without spin–orbit coupling.", "Within 0.3 eV of their top, the valence bands have maxima at the zone-boundary point k = (0, 1, 0.5) (one valley), at the zone-boundary point k = (0, 1, 0.5) (one valley, 0.03 eV lower), at Γ (one valley, 0.03 eV lower), at Γ (one valley, 0.10 eV lower) and further off at other points. Here k is in the reciprocal axes of the conventional cell. Valleys with a barrier of under 15 meV between them count as one.", "The highest power factor is sought among the dopings of 10¹⁷ to 10²¹ per cm³ that give the coefficient the carriers' own sign, and leave the Fermi level within 0.5 eV of the gap. At 600 and 900 K it is still rising at one of those limits."]}, "run_times": {"this_property": ["r²SCAN+SOC single point with band energies, 3 runs (32 atoms, 3×3×3 k-mesh): from 26 s (bands at 27 k-points) to 70 s (bands at 77 k-points) on 16 vCPUs (AMD EPYC), summing to 2.1 min.", "BoltzTraP2, band interpolation and Boltzmann transport (32 atoms, 21 bands, 87 irreducible k-points): 7 s on 4 vCPUs (AMD EPYC).", "BoltzTraP2, band interpolation and search for valleys (32 atoms, 21 bands, 87 irreducible k-points): 3 s on 4 vCPUs (AMD EPYC).", "Together these used 34 vCPU-minutes."]}}